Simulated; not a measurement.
{"formula": "AgAlSe2", "space_group": "I-42d", "property": "phonon-limited carrier mobility", "of": {"carriers": "holes"}, "method": {"name": "Iterated Boltzmann equation with all phonons and electron–phonon matrix elements in PBEsol at the structure given, dipoles and quadrupoles included, on bands that our own script fitted to HSE06's, with spin–orbit coupling in the bands but not in the permittivities", "program": "ABINIT 10.8.3, and our DFT code for HSE06's bands", "known_error": "It leaves out defects, dopants and two-phonon scattering, and in our tests on ten mobilities it gave 0.7 to 3.2 times the measured value, and typically 1.7 times."}, "notes": ["The conductivity mass is the harmonic mean over three axes.", "Values without an axis are means over directions.", "The remaining notes are on the crystal's structure and ground state.", "r²SCAN puts Cu's and Ag's filled d levels too high, so such a compound's gap is typically 0.6 to 1.1 eV too narrow, and can close."], "caution": "Some of these results are doubtful; see the notes after them.", "structure": {"cell": {"a": 6.001, "c": 10.935}, "sites": [["Ag", "4a", 0, 0, 0], ["Al", "4b", 0, 0, 0.5], ["Se", "8d", 0.2875, 0.25, 0.125]], "relaxed_in": "r²SCAN", "starting_structure": "a measured one from the Crystallography Open Database"}, "values": {"drift_mobility_300K_cm2_per_V_s": 39, "drift_mobility_by_axis_300K_cm2_per_V_s": {"a": 32, "c": 52}, "weighted_mobility_300K_cm2_per_V_s": 64, "diffusion_coefficient_300K_cm2_per_s": 1.0, "momentum_relaxation_time_300K_fs": 20, "acoustic_branches_share_of_resistance_to_nearest_5_percent": null, "conductivity_mass_300K_in_electron_masses": 0.91, "conductivity_mass_by_axis_300K_in_electron_masses": {"a": 1.0, "c": 0.74}, "density_of_states_mass_of_all_valleys_300K_in_electron_masses": 1.4, "effective_density_of_states_300K_1e19_per_cm3": 4.2, "modelled_seebeck_coefficient_at_1e18_per_cm3_300K_microvolt_per_K": 480, "modelled_highest_power_factor_300K_microwatt_per_cm_K2": 6.3, "electronic_permittivity": 5.9, "static_permittivity": 8.4, "highest_phonon_energy_meV": 48}, "ground_state": {"method": "r²SCAN", "program": "our DFT code", "energy_above_hull_meV_per_atom": 0, "magnetic_order": "none"}, "notes_on_the_results": {"notes": ["Along at least one direction, the mobility isn't converged.", "Of the holes, 56% lie in one valley at Γ and 43% in eight valleys near k = (0.21, 0, 0.31) in the cell's reciprocal vectors (70 meV further from the gap). HSE06 can misplace one valley against another by 0.1 eV, which could change the mobility severalfold. The valleys' places and number are PBEsol's.", "The acoustic phonons (the three lowest branches) cause about 5% of the resistance, as found by a run with them alone.", "The permittivities are PBEsol's, with its gap widened by 1.20 eV, as much as HSE06 widens it between PBEsol's edges. 1/ε∞ − 1/ε₀, together with the polar phonons' energy, sets how strongly those of long wavelength scatter. At shorter wavelengths the scattering keeps more of PBEsol's own screening.", "The Seebeck coefficient and the power factor are from a model with these carriers alone, in which the conductivity is a power of the energy, fitted to the Boltzmann equation's solution. The power factor is the highest within the doping that the model covers, at about 4 × 10¹⁹ per cm³. The model leaves out scattering by dopants, screening by their carriers, and phonon drag. In our tests on 19 samples of seven crystals, within the doping that it covers, it gave 0.3 to 1.4 times the measured Seebeck coefficients, and typically 0.8 times. It gave 1.2 to 6 times four measured power factors. With a third as many wavevectors the power factor is 10% higher.", "With PBEsol's own bands (conductivity mass 0.96 mₑ) and electronic permittivity (7.1), the mobility would be about 1.3 times as high. With a third as many wavevectors for the carriers, the mobility is 18% higher, so a finer mesh would probably lower it further. That is for the mean. The coarser mesh gives 35 in the basal plane and 66 along c, so the mobility isn't converged along c. That coarser mesh, or one like it, gave the acoustic phonons' share and the values on PBEsol's own bands, which may be far off, so the share isn't among the values.", "The power factor's model takes all the valleys as one band. Where some lie a little further from the gap, as here, that can leave it too low, by as much as half."]}, "run_times": {"this_property": ["ABINIT, PBEsol search for band valleys with its ground state (8 atoms, bands with spin–orbit coupling): 24 min on 32 vCPUs (AMD EPYC).", "ABINIT, PBEsol DFPT electron–phonon coupling with its ground state and iterative Boltzmann mobilities (8 atoms, 3×3×3 q-mesh, k-meshes up to 22×22×22 near the band edge, bands with spin–orbit coupling): 2.9 h on 60 vCPUs (AMD EPYC)."]}}